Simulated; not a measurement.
{"formula": "Cs2ReIBr5", "space_group": "I4mm", "property": "magnetic ground state among collinear orders", "method": {"name": "r²SCAN+rVV10", "program": "our DFT code", "known_error": "On insulators without a U in our tests, it told rightly whether a magnet has a net moment or is an antiferromagnet in 124 of 135, missed measured ordered moments by 0.4 μB on average, and gave an order to 9 of 22 that really have none. Its competing phases and elements may have used any of our builds. Put on one zero, their energies agreed within 0.13 meV per atom in nine of ten, but about one magnetic run in fifty ended in another state."}, "notes": ["The moments are spins alone, and a site's is that within a sphere whose radius is about 0.4 of its atom's shortest bond. That holds only a third to three quarters of a 4d or 5d ion's spin.", "A label such as Br1 counts that element's sites, in the structure's order.", "The values with spin–orbit coupling rest on a further run, with no atom moved and the spins started along c. All the others leave it out.", "Without a U, the gap in r²SCAN+rVV10 of a compound with moments on an open d shell can be several times too narrow.", "With spin–orbit coupling a gap in r²SCAN+rVV10 is usually too narrow, so it needn't be nearer the real one than the gap without.", "The magnetic orders were compared without spin–orbit coupling, which is strong on Re, and can change which is lowest."], "caution": "Some of these results are doubtful; see the notes after them.", "values": {"magnetic_order": "antiferromagnetic", "kind_of_order_is_decided_in_this_method": true, "net_moment_μB_per_formula_unit": 0.0, "site_moments_μB": {"Re": [1.98, -1.98], "Br1": [0.04, -0.04], "Br2": [0.04, -0.04]}, "with_spin_orbit": {"sizes_of_spin_moments_μB": {"Re": 1.93}}, "without_it_on_the_same_k_points": {"sizes_of_spin_moments_μB": {"Re": 1.98}}, "list_of_orders": [{"order": "the ground state's order (spins opposed in all of the Re–Re pairs at 7.61 Å)", "energy_meV_per_magnetic_atom": -13.6}, {"order": "spins opposed in half of the Re–Re pairs at 7.61 Å", "energy_meV_per_magnetic_atom": -10.6}, {"order": "parallel spins", "energy_meV_per_magnetic_atom": 0}, {"order": "no moments", "energy_meV_per_magnetic_atom": 1333}]}, "structure": {"cell": {"a": 7.687, "c": 10.653}, "sites": [["Cs", "4b", 0, 0.5, 0], ["Re", "2a", 0, 0, 0.2499], ["I", "2a", 0, 0, -0.0052], ["Br", "2a", 0, 0, 0.4881], ["Br", "8c", 0.2323, 0.2323, 0.2496]], "relaxed_in": "r²SCAN+rVV10", "starting_structure": "a calculated one from the Alexandria database"}, "ground_state": {"method": "r²SCAN+rVV10", "program": "our DFT code", "energy_above_hull_meV_per_atom": 7}, "repeats": [{"of": "relaxation and ground state", "report": ["VASP relaxed Cs₂ReIBr₅ again in r²SCAN+rVV10, from our DFT code's structure but with its own starting spins, with VASP's own PAW files and energies of the elements. Our DFT code's values are in brackets.", "It has space group I4mm, with a = 7.699 Å (7.687 Å), c = 10.629 Å (10.653 Å), and no atom shifted by more than 0.006 Å within the cell.", "Formation energy: −1.213 eV per atom (−1.206).", "Volume: 35.00 Å³ per atom (34.97).", "Gap: 1.89 eV (1.82).", "Net moment: 0.00 μB per formula unit (0.00).", "Largest site moment: 1.99 μB (1.98).", "Magnetism: antiferromagnetic, with no net moment. Spins are opposed in all of the Re–Re pairs at 7.61 Å and in none at 7.70 Å. The spins form alternating (001) layers, 5.3 Å apart. The moments within atomic spheres, whose radii are about 0.4 of each atom's shortest bond and so grow with it, are Re ±1.99, Br1 ±0.04, Br2 ±0.04 μB. With these spins parallel, the net moment is 3.00 μB per formula unit, which counts the spin outside the spheres too.", "This is the lowest state found from four collinear starts. On the structure relaxed from parallel spins, rougher runs with fewer k-points give the states these energies in meV per Re, by the share of Re–Re pairs that are opposed: this order (all at 7.62 Å), −13.0; half at 7.62 Å, −10.0; parallel, 0; no moments, +1488. With each relaxed and with the full k-points, this state lies 13.4 meV per Re below parallel spins. In the list, the state at +1488 is a metal."], "run_times": {"this_calculation": ["VASP, r²SCAN+rVV10 single point, 5 runs (light settings): from 2.1 min (9 atoms, 16 k-points) to 33 min (18 atoms, 8 k-points, spin-polarised) on 4 vCPUs (AMD EPYC), summing to 56 min.", "The learned potential PET-OMat, finite-difference Hessian to precondition DFT's relaxation, 5 runs: from 8 s to 9 s (both of those: 9 atoms) on 4 vCPUs (AMD EPYC), summing to 41 s.", "VASP, r²SCAN+rVV10 relaxation, 5 runs (spin-polarised, 3 steps): from 12 min (9 atoms, 16 k-points) to 53 min (18 atoms, 32 k-points) on 16 vCPUs, summing to 2.0 h.", "VASP, r²SCAN+rVV10 single point with band energies (18 atoms, 32 k-points, bands at 49 k-points, spin-polarised): 37 min on 16 vCPUs (AMD EPYC).", "Together these used 45 vCPU-hours."]}}], "notes_on_the_results": {"notes": ["By their coarse meshes of k-points, the list's energies can be several meV off.", "Spins are opposed in all of the Re–Re pairs at 7.61 Å and in none at 7.69 Å. The spins form alternating (001) layers, 5.3 Å apart. With its spins parallel, the net moment is 3.00 μB per formula unit, which counts the spin outside the spheres too.", "This is the lowest state found from four collinear starts. The list's distances and energies, per Re, are from rougher runs with fewer k-points, on the structure relaxed from parallel spins. With the full k-points, and relaxed only where that promised a gain, this state lies 13.7 meV per Re below parallel spins. Relaxing this order promised next to no gain, so its structure is the one to which the parallel start relaxed. In the list, the state at +1333 is a metal."]}}